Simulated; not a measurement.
{"formula": "Cd3SeS2", "space_group": "Fdd2", "property": "infrared spectrum", "method": {"name": "r²SCAN+rVV10, from the harmonic vibrations at Γ and the Born charges, with the response to a field in r²SCAN", "program": "dft", "known_error": "In our tests of r²SCAN on 200 measured infrared and Raman lines of 41 crystals, half of the frequencies were within 1.6% and nine in ten within 7%, soft ones worst, but no intensity was compared with a measurement."}, "notes": ["By symmetry, the optical modes are 17A2, seen in Raman spectra alone; and 16A1 + 18B1 + 18B2, seen in both Raman and infrared spectra.", "Only a few kinds of bond are examined in naming a mode's motion, so it may also stretch others.", "The lines are at their harmonic, transverse frequencies. Stability away from Γ wasn't calculated. Intensities are areas, averaged over directions and for a mole of the formula as it's written. A relative one has the largest as 100, and is null where symmetry forbids the line. Brackets give the direction of the field that is absorbed. Only the main shares of the kinetic energy are given.", "The remaining notes are on the crystal's structure and ground state.", "The gap in r²SCAN+rVV10 is typically 20 to 30% too narrow, by our tests."], "caution": "Some of these results are doubtful; see the notes after them.", "structure": {"cell": {"a": 8.391, "b": 25.18, "c": 11.857}, "sites": [["Cd", "16b", 0.0003, 0.2462, 0], ["Cd", "16b", 0.007, 0.0815, 0.5045], ["Cd", "16b", 0.0073, 0.4174, 0.5066], ["Se", "16b", 0.0007, 0.3317, 0.1283], ["S", "8a", 0, 0, 0.1292], ["S", "8a", 0, 0, 0.6293], ["S", "16b", 0.0004, 0.1656, 0.1284]], "relaxed_in": "r²SCAN+rVV10", "starting_structure": "a calculated one from the Alexandria database"}, "values": {"infrared_active_lines": 52, "strongest_line_cm-1": 247, "its_intensity_km_per_mol": 286, "total_intensity_km_per_mol": 1483, "highest_polar_longitudinal_frequency_cm-1": 297, "lines": [{"frequency_cm-1": 30, "symmetry": "A1 (∥ c)", "relative_intensity": 0, "raman_active": true, "kinetic_energy": "Cd 69%, Se 24%"}, {"frequency_cm-1": 31, "symmetry": "B2 (∥ b)", "relative_intensity": 0, "raman_active": true, "kinetic_energy": "Cd 76%"}, {"frequency_cm-1": 40, "symmetry": "A2", "relative_intensity": null, "raman_active": true, "kinetic_energy": "Cd 74%, Se 20%"}, {"frequency_cm-1": 41, "symmetry": "B1 (∥ a)", "relative_intensity": 0, "raman_active": true, "kinetic_energy": "Cd 74%, Se 20%"}, {"frequency_cm-1": 41, "symmetry": "B2 (∥ b)", "relative_intensity": 0, "raman_active": true, "kinetic_energy": "Cd 76%, Se 16%"}, {"frequency_cm-1": 42, "symmetry": "A1 (∥ c)", "relative_intensity": 0, "raman_active": true, "kinetic_energy": "Cd 80%"}, {"frequency_cm-1": 44, "symmetry": "B1 (∥ a)", "relative_intensity": 0, "raman_active": true, "kinetic_energy": "Cd 77%, Se 19%"}, {"frequency_cm-1": 45, "symmetry": "A2", "relative_intensity": null, "raman_active": true, "kinetic_energy": "Cd 81%"}, {"frequency_cm-1": 46, "symmetry": "B2 (∥ b)", "relative_intensity": 0, "raman_active": true, "kinetic_energy": "Cd 82%"}, {"frequency_cm-1": 47, "symmetry": "B1 (∥ a)", "relative_intensity": 0, "raman_active": true, "kinetic_energy": "Cd 83%"}, {"frequency_cm-1": 48, "symmetry": "A2", "relative_intensity": null, "raman_active": true, "kinetic_energy": "Cd 77%, Se 17%"}, {"frequency_cm-1": 51, "symmetry": "B1 (∥ a)", "relative_intensity": 0, "raman_active": true, "kinetic_energy": "Cd 82%"}, {"frequency_cm-1": 53, "symmetry": "A1 (∥ c)", "relative_intensity": 0, "raman_active": true, "kinetic_energy": "Cd 77%, Se 17%"}, {"frequency_cm-1": 54, "symmetry": "B2 (∥ b)", "relative_intensity": 0, "raman_active": true, "kinetic_energy": "Cd 83%"}, {"frequency_cm-1": 55, "symmetry": "A2", "relative_intensity": null, "raman_active": true, "kinetic_energy": "Cd 81%"}, {"frequency_cm-1": 56, "symmetry": "B1 (∥ a)", "relative_intensity": 0, "raman_active": true, "kinetic_energy": "Cd 86%"}, {"frequency_cm-1": 58, "symmetry": "B2 (∥ b)", "relative_intensity": 0, "raman_active": true, "kinetic_energy": "Cd 88%"}, {"frequency_cm-1": 58, "symmetry": "B1 (∥ a)", "relative_intensity": 0, "raman_active": true, "kinetic_energy": "Cd 88%"}, {"frequency_cm-1": 67, "symmetry": "A1 (∥ c)", "relative_intensity": 0, "raman_active": true, "kinetic_energy": "Cd 83%"}, {"frequency_cm-1": 68, "symmetry": "A2", "relative_intensity": null, "raman_active": true, "kinetic_energy": "Cd 83%"}, {"frequency_cm-1": 70, "symmetry": "A1 (∥ c)", "relative_intensity": 0, "raman_active": true, "kinetic_energy": "Cd 88%"}, {"frequency_cm-1": 71, "symmetry": "B2 (∥ b)", "relative_intensity": 0, "raman_active": true, "kinetic_energy": "Cd 87%"}, {"frequency_cm-1": 92, "symmetry": "A2", "relative_intensity": null, "raman_active": true, "kinetic_energy": "Cd 78%"}, {"frequency_cm-1": 94, "symmetry": "B1 (∥ a)", "relative_intensity": 0, "raman_active": true, "kinetic_energy": "Cd 83%"}, {"frequency_cm-1": 127, "symmetry": "A1 (∥ c)", "relative_intensity": 0, "raman_active": true, "kinetic_energy": "Cd 94%"}, {"frequency_cm-1": 128, "symmetry": "B2 (∥ b)", "relative_intensity": 0, "raman_active": true, "kinetic_energy": "Cd 96%"}, {"frequency_cm-1": 128, "symmetry": "A2", "relative_intensity": null, "raman_active": true, "kinetic_energy": "Cd 93%"}, {"frequency_cm-1": 129, "symmetry": "B1 (∥ a)", "relative_intensity": 0, "raman_active": true, "kinetic_energy": "Cd 95%"}, {"frequency_cm-1": 131, "symmetry": "B2 (∥ b)", "relative_intensity": 0, "raman_active": true, "kinetic_energy": "Cd 95%"}, {"frequency_cm-1": 133, "symmetry": "A1 (∥ c)", "relative_intensity": 0, "raman_active": true, "kinetic_energy": "Cd 97%"}, {"frequency_cm-1": 135, "symmetry": "A2", "relative_intensity": null, "raman_active": true, "kinetic_energy": "Cd 99%"}, {"frequency_cm-1": 136, "symmetry": "A1 (∥ c)", "relative_intensity": 0, "raman_active": true, "kinetic_energy": "Cd 99%"}, {"frequency_cm-1": 147, "symmetry": "A2", "relative_intensity": null, "raman_active": true, "kinetic_energy": "Cd 100%"}, {"frequency_cm-1": 177, "symmetry": "A1 (∥ c)", "relative_intensity": 50, "raman_active": true, "kinetic_energy": "Se 65%, Cd 33%", "motion": "stretches Cd–Se"}, {"frequency_cm-1": 177, "symmetry": "B2 (∥ b)", "relative_intensity": 52, "raman_active": true, "kinetic_energy": "Se 72%, Cd 27%", "motion": "stretches Cd–Se"}, {"frequency_cm-1": 178, "symmetry": "B1 (∥ a)", "relative_intensity": 50, "raman_active": true, "kinetic_energy": "Se 68%, Cd 30%", "motion": "stretches Cd–Se"}, {"frequency_cm-1": 180, "symmetry": "A1 (∥ c)", "relative_intensity": 11, "raman_active": true, "kinetic_energy": "Se 68%, Cd 30%", "motion": "stretches Cd–Se"}, {"frequency_cm-1": 180, "symmetry": "B1 (∥ a)", "relative_intensity": 9, "raman_active": true, "kinetic_energy": "Se 69%, Cd 30%", "motion": "stretches Cd–Se"}, {"frequency_cm-1": 181, "symmetry": "B2 (∥ b)", "relative_intensity": 0, "raman_active": true, "kinetic_energy": "Se 73%, Cd 26%", "motion": "stretches Cd–Se"}, {"frequency_cm-1": 182, "symmetry": "A2", "relative_intensity": null, "raman_active": true, "kinetic_energy": "Se 74%, Cd 26%", "motion": "stretches Cd–Se"}, {"frequency_cm-1": 186, "symmetry": "A2", "relative_intensity": null, "raman_active": true, "kinetic_energy": "Se 74%, Cd 25%", "motion": "stretches Cd–Se"}, {"frequency_cm-1": 187, "symmetry": "A1 (∥ c)", "relative_intensity": 0, "raman_active": true, "kinetic_energy": "Se 73%, Cd 26%", "motion": "stretches Cd–Se"}, {"frequency_cm-1": 187, "symmetry": "B2 (∥ b)", "relative_intensity": 10, "raman_active": true, "kinetic_energy": "Se 73%, Cd 25%", "motion": "stretches Cd–Se"}, {"frequency_cm-1": 189, "symmetry": "B1 (∥ a)", "relative_intensity": 3, "raman_active": true, "kinetic_energy": "Se 73%, Cd 25%", "motion": "stretches Cd–Se"}, {"frequency_cm-1": 192, "symmetry": "A2", "relative_intensity": null, "raman_active": true, "kinetic_energy": "Se 68%, Cd 30%", "motion": "stretches Cd–Se"}, {"frequency_cm-1": 247, "symmetry": "B1 (∥ a)", "relative_intensity": 100, "raman_active": true, "kinetic_energy": "S 81%, Cd 15%", "motion": "stretches Cd–S"}, {"frequency_cm-1": 248, "symmetry": "A1 (∥ c)", "relative_intensity": 80, "raman_active": true, "kinetic_energy": "S 81%, Cd 17%", "motion": "stretches Cd–S"}, {"frequency_cm-1": 248, "symmetry": "B2 (∥ b)", "relative_intensity": 86, "raman_active": true, "kinetic_energy": "S 83%", "motion": "stretches Cd–S"}, {"frequency_cm-1": 250, "symmetry": "B2 (∥ b)", "relative_intensity": 15, "raman_active": true, "kinetic_energy": "S 82%, Cd 16%", "motion": "stretches Cd–S"}, {"frequency_cm-1": 259, "symmetry": "B1 (∥ a)", "relative_intensity": 4, "raman_active": true, "kinetic_energy": "S 85%", "motion": "stretches Cd–S"}, {"frequency_cm-1": 261, "symmetry": "A2", "relative_intensity": null, "raman_active": true, "kinetic_energy": "S 85%", "motion": "stretches Cd–S"}, {"frequency_cm-1": 261, "symmetry": "A1 (∥ c)", "relative_intensity": 29, "raman_active": true, "kinetic_energy": "S 85%", "motion": "stretches Cd–S"}, {"frequency_cm-1": 262, "symmetry": "A2", "relative_intensity": null, "raman_active": true, "kinetic_energy": "S 86%", "motion": "stretches Cd–S"}, {"frequency_cm-1": 265, "symmetry": "B1 (∥ a)", "relative_intensity": 2, "raman_active": true, "kinetic_energy": "S 90%", "motion": "stretches Cd–S"}, {"frequency_cm-1": 266, "symmetry": "B2 (∥ b)", "relative_intensity": 3, "raman_active": true, "kinetic_energy": "S 90%", "motion": "stretches Cd–S"}, {"frequency_cm-1": 268, "symmetry": "B1 (∥ a)", "relative_intensity": 2, "raman_active": true, "kinetic_energy": "S 90%", "motion": "stretches Cd–S"}, {"frequency_cm-1": 270, "symmetry": "B2 (∥ b)", "relative_intensity": 1, "raman_active": true, "kinetic_energy": "S 93%", "motion": "stretches Cd–S"}, {"frequency_cm-1": 271, "symmetry": "A1 (∥ c)", "relative_intensity": 3, "raman_active": true, "kinetic_energy": "S 92%", "motion": "stretches Cd–S"}, {"frequency_cm-1": 278, "symmetry": "A2", "relative_intensity": null, "raman_active": true, "kinetic_energy": "S 88%", "motion": "stretches Cd–S"}, {"frequency_cm-1": 279, "symmetry": "A1 (∥ c)", "relative_intensity": 0, "raman_active": true, "kinetic_energy": "S 90%", "motion": "stretches Cd–S"}, {"frequency_cm-1": 280, "symmetry": "B2 (∥ b)", "relative_intensity": 4, "raman_active": true, "kinetic_energy": "S 88%", "motion": "stretches Cd–S"}, {"frequency_cm-1": 281, "symmetry": "A2", "relative_intensity": null, "raman_active": true, "kinetic_energy": "S 90%", "motion": "stretches Cd–S"}, {"frequency_cm-1": 282, "symmetry": "B1 (∥ a)", "relative_intensity": 3, "raman_active": true, "kinetic_energy": "S 88%", "motion": "stretches Cd–S"}, {"frequency_cm-1": 283, "symmetry": "A1 (∥ c)", "relative_intensity": 0, "raman_active": true, "kinetic_energy": "S 91%", "motion": "stretches Cd–S"}, {"frequency_cm-1": 284, "symmetry": "A2", "relative_intensity": null, "raman_active": true, "kinetic_energy": "S 96%", "motion": "stretches Cd–S"}, {"frequency_cm-1": 286, "symmetry": "B1 (∥ a)", "relative_intensity": 0, "raman_active": true, "kinetic_energy": "S 93%", "motion": "stretches Cd–S"}, {"frequency_cm-1": 287, "symmetry": "B2 (∥ b)", "relative_intensity": 0, "raman_active": true, "kinetic_energy": "S 92%", "motion": "stretches Cd–S"}, {"frequency_cm-1": 292, "symmetry": "B2 (∥ b)", "relative_intensity": 2, "raman_active": true, "kinetic_energy": "S 94%", "motion": "stretches Cd–S"}, {"frequency_cm-1": 294, "symmetry": "B1 (∥ a)", "relative_intensity": 0, "raman_active": true, "kinetic_energy": "S 88%", "motion": "stretches Cd–S"}]}, "ground_state": {"method": "r²SCAN+rVV10", "program": "dft", "energy_above_hull_meV_per_atom": 5, "magnetic_order": "none"}, "notes_on_the_results": {"notes": ["The second strongest line, at 248 cm⁻¹, is 86% as strong as the strongest, so a small error could make them change places.", "The Born charges, as means over directions and each element's atoms, are 2.20 for Cd, −2.05 for Se and −2.28 for S."]}, "run_times": {"this_property": ["r²SCAN+rVV10 finite-difference Γ-point phonons with their ground state (24 atoms, 48 k-points): 8.5 min on 16 vCPUs (AMD EPYC).", "r²SCAN DFPT permittivity and Born charges with their ground state (24 atoms, 48 k-points, 160-point k-mesh for the density and further k-points of its own for the field's response): 4.7 min on 16 vCPUs (AMD EPYC).", "Together these used 3.5 vCPU-hours."]}}